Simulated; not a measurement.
{"formula": "Sr2CaGeO", "space_group": "P4/mmm", "property": "optical response and colour of a metal", "method": {"name": "r²SCAN", "program": "dft", "known_error": "In our tests on 21 metals, its reflectance near 633 nm missed the measured one by 4 percentage points in the median, but by 19 to 28 in copper, TiN and AuAl₂, and in an earlier test by 38 in VN."}, "notes": ["The spectrum is that of independent particles, without local fields or spin–orbit coupling. The free electrons' damping isn't calculated, but taken as 0.1 eV. The transitions between bands are smeared by 0.1 eV, and their lifetimes, which would smooth peaks and dips, are left out.", "A reflectance is a flat surface's at normal incidence, and the colour is that of its mirror reflection in daylight. They and ε are means over polarisations. The film is free-standing and has that mean ε, and the sunlight is AM1.5G. The sphere is far smaller than the wavelength, and a value for a range is a mean over photon energy."], "caution": "Some of these results are doubtful; see the notes after them.", "values": {"unscreened_plasma_energy_of_free_electrons_eV": null, "polarisation_of_plasmon_and_onset": "none, as they are those of the mean ε", "lowest_plasmon_eV": null, "interband_onset_eV": null, "reflectance_percent": {"450 nm": 36, "550 nm": 35, "633 nm": 35, "650 nm": 35}, "permittivity_at_633_nm": {"ε1": 8.9, "ε2": 8.8}, "interband_ε2": {"0.5 eV": 6.6, "0.75 eV": 7.1, "1 eV": 7.3, "1.25 eV": 7.8, "1.5 eV": 8.1, "2 eV": 8.9, "3 eV": 11, "5 eV": 3.5}, "colour_CIELAB": {"L*": 66, "a*": 0, "b*": -1, "C*": 1}, "sunlight_absorbed_by_an_opaque_piece_percent": 64, "daylight_through_a_10_nm_film_percent": 41, "width_of_hyperbolic_range_eV": 0.0, "absorption_of_a_small_sphere_in_water_um2_per_um3": {"400 to 700 nm": 12, "700 to 1350 nm": 4.3}, "mean_interband_ε2_from_800_to_2500_nm": 7.4}, "structure": {"cell": {"a": 5.016, "c": 4.789}, "sites": [["Sr", "2e", 0, 0.5, 0.5], ["Ca", "1a", 0, 0, 0], ["Ge", "1c", 0.5, 0.5, 0], ["O", "1b", 0, 0, 0.5]], "relaxed_in": "r²SCAN", "starting_structure": "a calculated one from the Alexandria database"}, "ground_state": {"method": "r²SCAN", "program": "dft", "energy_above_hull_meV_per_atom": 65, "magnetic_order": "none"}, "notes_on_the_results": {"notes": ["In this method it is a semimetal, whose few free carriers depend on how the Fermi level is smeared. Their plasma energy comes out about 0.3 eV (0.3 across c and 0.4 along c), which is too rough to count as a value, and the plasmon gets none either.", "Up to 8 eV, the mean ε₂ of the transitions between bands has local peaks of 12 at 3.1 eV and 4.4 at 5.6 eV. It is already over 1 at 0.3 eV, the lowest energy that is looked at, so no onset is given.", "The absorption of a small sphere of it in water has no strong, clear peak between 0.5 and 5 eV, but rises to 119 μm² per μm³ by 5 eV. The sphere's plasmon needs ε₁ near −3.5 and a small ε₂.", "From 4.69 eV to 5.59 eV, ε₁ is negative for one polarisation and positive for another, and that is the widest of several such stretches. But to count as hyperbolic it has to be larger in size than ε₂ in both, and no such range is 0.05 eV wide. Within that stretch it comes nearest at 5.20 eV, where ε is −1.3 + 2.8i across c and 1.6 + 4.4i along c.", "The remaining notes are on the crystal's structure and ground state.", "The ground state's bands, in r²SCAN, touch or overlap only slightly, and that functional can close a real gap."]}, "run_times": {"this_property": ["r²SCAN single point with independent-particle optics (5 atoms, 250 k-points, 75 bands, k·p interpolation between the k-points): 28 s on 4 vCPUs (AMD EPYC)."]}}